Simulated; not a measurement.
{"formula": "EuO(NO3)", "space_group": "Aem2", "property": "band gap", "method": {"name": "HSE06, without phonons or spin–orbit coupling", "program": "dft", "known_error": "We have no test on trivalent europium, whose empty 4f level may set the gap, and in our tests on three chalcogenides of divalent europium, whose gaps start from 4f levels, HSE06 was 1 to 1.5 eV narrower than the measured gap."}, "notes": ["HSE06 with spin–orbit coupling isn't set up here for magnets.", "Spin–orbit coupling, which is left out, splits a partly filled f shell, and may change this gap markedly.", "Coordinates of k are in the reciprocal axes of the conventional cell.", "The remaining notes are on the crystal's structure and ground state.", "r²SCAN puts Eu's filled 4f levels too high, which narrows the gap of a compound of divalent Eu or closes it, and its volume can be 5% too small. It also binds trivalent Eu too weakly, by about 0.6 eV for each Eu atom beyond its usual error, in our test against measurement.", "r²SCAN+rVV10 can choose the wrong magnetic order, or give one to a crystal that really has none."], "caution": "The crystal's structure or ground state is in some doubt; see the notes after the results.", "structure": {"cell": {"a": 9.531, "b": 5.537, "c": 5.645}, "sites": [["Eu", "4c", 0.1247, 0.25, 0], ["N", "4c", 0.352, 0.25, 0.3714], ["O", "4a", 0, 0, 0.242], ["O", "4c", 0.4556, 0.25, 0.4894], ["O", "8d", 0.2914, 0.0551, 0.3008]], "relaxed_in": "r²SCAN+rVV10", "starting_structure": "a calculated one, made by putting other elements into a structure from the Materials Project or the Crystallography Open Database and relaxing it with the learned potential PET-OMat"}, "values": {"band_gap_eV": 3.05, "gap_type": "direct", "valence_top_at": "zone-boundary point k = (0.5, 0, 0)", "conduction_bottom_at": "zone-boundary point k = (0.5, 0, 0)", "least_direct_gap_eV": 3.05, "band_gap_with_spin_orbit_eV": null}, "ground_state": {"method": "r²SCAN+rVV10", "program": "dft", "energy_above_hull_meV_per_atom": 0, "band_gap_eV": 0.13, "magnetic_order": "ferromagnetic", "kind_of_order_is_decided_in_this_method": false}, "notes_on_the_results": {"notes": ["Both edges belong to the majority spin.", "The conduction bands are as low at Γ, to within 0.01 eV.", "The remaining notes are on the crystal's structure and ground state.", "Its Eu has a moment of about 6 μB, which marks it as trivalent, or nearly so. The real trivalent ion has no moment in its ground state, since its orbital moment, which is left out here, cancels its spin. r²SCAN+rVV10 also puts its one empty majority-spin 4f level at or just above the Fermi level, which closes any real gap or makes it far too narrow.", "The magnetic order is undecided, since the lowest states are too close to rank with confidence."]}, "run_times": {"this_property": ["HSE06 single point with band energies (12 atoms, 64 k-points, bands at 1 k-point, spin-polarised): 36 s on 16 vCPUs (Intel Xeon)."]}}